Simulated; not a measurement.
{"formula": "TaVFe", "space_group": "Imma", "property": "magnetic moments under pressure", "method": {"name": "r²SCAN, from cells of slightly less and more volume with the shape and atoms relaxed, at 0 K", "program": "dft", "known_error": "In our tests of r²SCAN on three strongly magnetic metals, the net moment's fall with pressure was within 12% of the measured one in two of them, but three times too small in YFe₂, and in 29 crystals whose d ln m/d ln V was 1 or more, another meta-GGA found no magnetic order in half, and typically differed by a factor of two in the rest."}, "notes": ["The values leave out spin–orbit coupling.", "The remaining notes are on the crystal's structure and ground state.", "r²SCAN puts the magnetic metals Cr, Fe and Co too low in energy beside many of their compounds, so one that has been made can seem unstable, most of all where that element is among its competing phases.", "r²SCAN can give a metal moments that are too large, or that the real one lacks, and can choose the wrong order."], "values": {"log_moment_slope_with_log_volume": 3.14, "hydrostatic_bulk_modulus_GPa": 197}, "structure": {"cell": {"a": 4.927, "b": 4.913, "c": 6.96}, "sites": [["Ta", "4e", 0, 0.25, 0.6256], ["V", "4c", 0.25, 0.25, 0.25], ["Fe", "4a", 0, 0, 0]], "relaxed_in": "r²SCAN", "starting_structure": "a calculated one from the Alexandria database"}, "ground_state": {"method": "r²SCAN", "program": "dft", "energy_above_hull_meV_per_atom": 20, "magnetic_order": "ferrimagnetic"}, "notes_on_the_results": {"notes": ["With 2% less and more volume (steps of 0.02 in ln V), and the shape and atoms relaxed, in the same magnetic order, the pressure changes by +4.14 and −3.76 GPa, which is a bulk modulus of 197 GPa. Each 1% of volume changes a by 0.39%, b by 0.29% and c by 0.31%.", "The integral of the spin density's size, which is 0.91 μB per atom, changes by −6.06% when squeezed and by +6.50% when stretched, so d ln m/d ln V is 3.14. The net moment changes by −0.024 and +0.020 μB per formula unit."]}, "run_times": {"this_property": ["r²SCAN relaxation in a fixed cell, 6 runs (6 atoms, 10×10×10 k-mesh, spin-polarised): from 11 s to 22 s (both of those: 3 steps) on 16 vCPUs (AMD EPYC), summing to 94 s."]}}